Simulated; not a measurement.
{"film": "amorphous In–Sn–Zn oxide (In:Sn:Zn = 4:1:1)", "defect": "one added H", "series": "Added H atoms in amorphous In–Sn–Zn oxide (In:Sn:Zn = 4:1:1), from site to site", "method": "Plane-wave PAW DFT in our DFT code, at the one k-point (¼, ¼, ¼) and at the film's own fixed lattice. r²SCAN found the structures, with the middle of a smooth cutoff at 330 eV in the searches and then at 540 eV. HSE06, DD-PBE0 and HISS are single points at those structures, at 510 eV. DD-PBE0 has 1/ε∞ = 0.248 of exact exchange, by the film's calculated ε∞, and HISS is a double range-separated hybrid. An even number of electrons was relaxed without spin, and then tested for a lower magnetic state in r²SCAN, but in the hybrids only at saddles with a narrow gap. \"HSE06, relaxed\" is no single point, but has each structure converged again in HSE06. At each charge DFT relaxed starting structures about the site, and for a full shell that stayed there a learned potential proposed more. The lowest form at the site was taken, which needn't be the lowest in the cell. Where hops were searched, it then settled, step by step, into any lower minimum that it reaches with its electrons kept, either over less than 0.2 eV or, if that minimum is no hop away, by a way no higher than its lowest hop. Values are for the settled form unless they say otherwise. H was searched throughout one sphere, of radius 3.5 Å about an O, so its forms lie at different places. At +1 it's a hydroxyl. At −1 it was searched as H⁻ on metal, and separately as a hydroxyl beside two electrons that metals trap within 4.2 Å of the H, and a level takes the lower of those in each method unless it says otherwise. That second search mostly began by drawing two metals together as the O between them made way, or by making room for a lone pair on any Sn, Sb or Ge. It had no learned potential, hops or settling, so how fast its form arises is unknown, and charge 0 wasn't started from it. A formation energy has the Fermi level at the conduction edge, counts O from ½O₂ and H from ½H₂ at rest, and has Kumagai and Oba's correction for a charge's images. A level (q/q′) is the Fermi level at which those charges tie. Levels are counted from the same method's conduction edge in the perfect cell, with its atoms at rest, so a negative one is in the gap and a positive one in the band. That edge is at Γ, from a 2×2×2 mesh. Electrons that spread over more than a quarter of the atoms are the band's, and give no value. Atoms' shares and charges, lengths and harmonic wavenumbers are r²SCAN's. A free energy adds the ideal gas and three modes for each atom that comes or goes, and no other change in the film's vibrations or edges. To see whether the glass itself had relaxed, each full shell's form was undone, with any missing O put back in the best of up to 25 holes. A form one hop away wasn't, and may include such a gain. It's the end of one of the lowest few hops, and others may end lower. A metal counts as bonded to O and to H within 2.65 and 2.45 Å for In, 2.6 and 2.35 Å for Sn and 2.5 and 2.25 Å for Zn. A bond to O is broken or made if it passes that by 0.15 Å on both sides. Coordinates are in Å from the O, the vacant site, the H or the middle of two H.", "film's_making": "The film is modelled by 6 cubic and periodic cells of 150 atoms, with no surface and no hydrogen of their own. They're fully oxidised (In at +3, Sn at +4, Zn at +2), so no cation dopes them, and they have no carriers. A learned potential cooled each from a melt, at 30 K/ps from 1,900 to 700 K, at no pressure. Its cations began mixed at random, and cells so small can't show whether they would separate. r²SCAN relaxed the cells to zero pressure, though a cube keeps a shear stress, mostly of 1 to 2 GPa, and aged them: it put a vacancy (neutral, and +2) or a proton at each O, or a hydride beside each metal atom, relaxed, undid that and relaxed again, and kept forms that were over 0.04 eV lower with no O–O or metal–metal bond. A wider search can still find lower ones. A sputtered or ALD film isn't made so, and its structure may differ.", "known_errors": "A random sample of defects was repeated, across some tens of amorphous oxides of In or Sn with various other cations. At the same structures, 34 r²SCAN levels differed in VASP by 0.03 eV, and 70 formation energies by 0.05 (root mean squares; 2 and 4% of the gap). From each method's conduction edge, 136 levels lay on average 0.53 eV higher in r²SCAN than in the RPA with G₀W₀'s edge, and 0.38 higher in HSE06 (20 and 14% of G₀W₀'s gap). DD-PBE0's and HISS's differed from the RPA's by 2 and 4% of it (root mean squares), though their gaps are 19 and 23% wider. None of those was a one-electron level, or that of a hydroxyl's own search. At 16 sites in ten oxides with other cations than In, Ga and Zn, about 50% more starts were added to r²SCAN's search for a hydroxyl at −1. Fourteen kept their energy within 0.05 eV. One came out 0.09 eV higher, and one 0.74 lower, which lowers its level by about a third of r²SCAN's gap. The following tests are of the same methods in amorphous In–Ga–Zn oxides. At 34 sites r²SCAN's search was repeated with twice the effort and another seed. Of their 60 forms, 49 kept their energy within 0.05 eV. Seven came out lower, by up to 0.4 eV (about 30% of r²SCAN's gap), and four higher, by up to 0.75. Forms in five compositions were relaxed again in cells eight times as large, in r²SCAN at the lower cutoff and with no new search. Some bare vacancies then gave their electrons to the band, and fell by 0.4 to 1.5 eV (30% of r²SCAN's gap or more), so the small cell can hold forms that a film wouldn't. They were all three neutral ones whose filled level lay within 0.3 eV of the conduction edge, three of 13 from there to 0.7, and seven of nine at +1 within 0.6, but none of 13 deeper forms. With electrons kept at the defect, 39 levels moved by 0.05 eV (root mean square; 4% of that gap), and 81 formation energies by 0.06, but 20 others, in which more than five atoms move over 0.5 Å, by 0.18 (15%). Those tests were made before the hydroxyl was searched at −1. With about twice the starts its energy stayed within 0.05 eV at 17 of 24 sites, fell at six, by up to 0.3 eV (about 25% of r²SCAN's gap), and rose at one, by 0.4. A site then also starts from the whole cell's other minima, which lowered about one in eight, by a median of 0.3 eV and up to 1.2. Others may be missed by as much. In cells eight times as large, 20 forms with two electrons trapped beside one H were relaxed again too. Five of the nine whose filled level lay over r²SCAN's conduction edge or within 0.3 eV of it gave them to the band, but none of 11 deeper ones. With their electrons kept, their levels moved by 0.05 eV (root mean square; 3% of r²SCAN's gap). With the hydroxyl, 13 r²SCAN levels differed in VASP by 0.02 eV (2% of the gap), and 11 lay on average 0.57 eV over the RPA's, HSE06's 0.36 over, DD-PBE0's 0.04 under and HISS's 0.06 over (19, 12, 1 and 2% of G₀W₀'s gap). The correction for images puts its whole charge at the H, which by a model of two point charges lowers its level by about 0.02 eV.", "lab_check": "Nothing that this method gives for defects in this film has been checked against measurements. Against six measured amorphous oxides with Sn or Mg, HSE06's gaps were on average 31% too narrow, and HISS's and DD-PBE0's 12 and 15% off (root mean squares). What follows is of the same method in oxides of In, Ga and Zn alone. We found no measured thermodynamic level or formation energy of this defect in an amorphous film, so those and their trends with composition are unchecked. r²SCAN and HSE06 make H a shallow donor in crystalline ZnO, In₂O₃ and β-Ga₂O₃, as H or muonium is observed to be, while DD-PBE0 and HISS put its (+1/−1) level 0.3 eV under β-Ga₂O₃'s conduction edge. In dense amorphous InGaZnO₄ each method makes the lowest H⁺ stabler than the lowest H⁻ up to the conduction edge, in all eight cells, and in HSE06 no neutral atom was stable at any of 58 sites, as measured carriers and muons imply. A hydroxyl beside two trapped electrons, which was searched after that check, is stabler than the cell's lowest H⁺ at the edge in one of them in DD-PBE0 and HISS, and in none in r²SCAN or HSE06. With no bar set, H⁻'s filled level there (at the 50 or so sites where it stood out from the valence band) was on average 27% shallower in HSE06 than a measured state that grows with H but may be OH's, and 3 to 6% deeper in HISS and DD-PBE0. Five of hydrogen's harmonic wavenumbers in crystalline ZnO and In₂O₃ were 5.3% from measured ones in r²SCAN (root mean square, with the stretches' anharmonicity taken out), which just misses our bar of 5%. HSE06's gap of amorphous InGaZnO₄ is 21% under measured ones, and DD-PBE0's and HISS's are 8 to 9% over.", "cell": {"atoms": "In40 Sn10 Zn10 O90", "side_Å": 12.52, "film's_density_g/cm³": 6.72}, "site": "cell 1, site 129, an O that was chosen at random, apart from its cell's others", "cell's_gap_eV": {"r²SCAN": 0.85, "HSE06": 1.87, "DD-PBE0": 2.54, "HISS": 2.76, "HSE06, relaxed": 1.97}, "calculated_static_permittivity_in_the_correction": 15.4, "charges": [{"charge": "+1", "starting_structures": "58, of which 14 went to another place or bonding", "hydrogen_is": "a hydroxyl", "hydrogen": [{"nearest_O_Å": 0.973, "next_O_Å": 1.96, "between_those_O_Å": 2.68, "nearest_O's_metals": "Zn at 2.13 Å (4 O), In at 2.23 Å (7 O), In at 2.27 Å (6 O)", "Bader_charge_e": 0.58}], "from_the_chosen_site_Å": 4.51, "film's_change": {"furthest_move": "O by 1.19 Å", "move_over_0.5_Å": "4 O and 2 Zn", "bonds_broken": "1 In–O and 2 Zn–O", "bonds_made": "2 In–O and 2 Zn–O"}, "atoms_within_3.5_Å_xyz": "H 0.00 0.00 0.00; O -0.13 -0.01 -0.96; O -0.67 1.28 1.32; O 1.95 -0.38 0.90; Zn 1.96 -0.42 -1.07; Zn -1.75 -0.23 1.61; In -1.41 1.82 -0.91; O -1.87 -1.84 0.29; In -0.49 -2.17 -1.52; In 1.20 1.02 2.23; O -0.51 -1.44 2.57; O 1.62 -2.33 -1.04; In 2.01 -2.44 1.18; O 2.56 1.11 -2.00", "H's_wavenumbers_cm⁻¹": [3582, 927, 864], "formation_energy_eV": {"r²SCAN": -1.49, "HSE06": -1.39, "DD-PBE0": -1.09, "HISS": -1.07, "HSE06, relaxed": -1.33}, "of_which_the_images'_correction_in_r²SCAN_eV": 0.1}, {"charge": "0", "searched_without": "any start from the hydroxyl beside trapped electrons, which with one electron may be a form too, and the lowest", "starting_structures": "2, of which 1 trapped their charge elsewhere in the film and 1 gave electrons to the conduction band", "no_form": "r²SCAN found none here, and the hybrids weren't tried."}, {"charge": "−1", "searched_as": "H⁻ on metal", "starting_structures": "45, of which 5 went to another place or bonding and 21 gave electrons to the conduction band", "hydrogen_is": "H on metal", "hydrogen": [{"nearest_O_Å": 2.439, "its_metals": "Sn at 1.82 Å (5 O), In at 1.99 Å (6 O)", "Bader_charge_e": -0.44}], "from_the_chosen_site_Å": 2.45, "film's_change": {"furthest_move": "O by 1.35 Å", "move_over_0.5_Å": "1 O", "bonds_broken": "1 In–O and 1 Sn–O", "bonds_made": "2 In–O"}, "atoms_within_3.5_Å_xyz": "H 0.00 0.00 0.00; Sn 0.86 -1.44 0.71; In -1.31 1.23 -0.86; O -0.46 -0.16 -2.39; O -2.44 -0.19 0.44; O 2.37 -0.14 1.00; O -0.25 -1.14 2.33; O 1.61 -1.82 -1.23; O 0.11 2.64 0.72; O 1.95 1.72 -1.07; In -0.73 -2.11 -1.81; O -0.70 -2.83 0.13; In 2.20 2.04 1.02; In 2.54 0.01 -2.01; Sn -2.20 -0.37 2.48; O -1.20 1.37 2.98", "H's_wavenumbers_cm⁻¹": [1633, 811, 730], "highest_filled_Kohn–Sham_level_with_over_8%_on_H,_where_near_or_over_the_valence_edge_eV": {"r²SCAN": -0.87, "HSE06": -1.7, "DD-PBE0": -2.37, "HISS": -2.43, "HSE06, relaxed": -1.63}, "formation_energy_eV": {"r²SCAN": 1.53, "HSE06": 1.49, "DD-PBE0": 1.19, "HISS": 1.19, "HSE06, relaxed": 1.45}, "of_which_the_images'_correction_in_r²SCAN_eV": 0.1, "to_add_for_a_free_energy_eV": {"for its H, against 0.05 bar of H₂": {"100 °C": 0.31, "250 °C": 0.43}}}, {"charge": "−1", "searched_as": "a hydroxyl beside two trapped electrons", "starting_structures": "106, of which 11 went to another place or bonding, 86 gave electrons to the conduction band and 1 trapped their charge elsewhere in the film", "hydrogen_is": "a hydroxyl", "hydrogen": [{"nearest_O_Å": 0.99, "next_O_Å": 1.55, "between_those_O_Å": 2.53, "nearest_O's_metals": "In at 2.12 Å (6 O), In at 2.22 Å (6 O)", "Bader_charge_e": 0.61}], "trapped_electrons": {"of_the_highest_filled_level": "Sn with 4 O has 20% (and gains 0.87 e), In with 5 O has 10% (and gains 0.30 e)", "closest_of_those_metals": "Sn–In at 3.10 Å, against 3.79 in the perfect film"}, "from_the_chosen_site_Å": 3.39, "film's_change": {"furthest_move": "O by 2.78 Å", "move_over_0.5_Å": "3 O", "bonds_broken": "2 In–O, 2 Sn–O and 1 Zn–O", "bonds_made": "3 In–O and 1 Zn–O"}, "atoms_within_3.5_Å_xyz": "H 0.00 0.00 0.00; O 0.61 0.48 -0.61; O -0.69 -0.93 1.03; In 2.42 -0.34 0.12; In -1.92 0.73 1.45; In 1.69 2.41 -0.79; In -1.31 -2.75 0.23; O -3.03 0.56 -0.31; O 1.92 -0.52 2.41; O 1.37 -2.68 0.86; O -0.31 1.97 2.52; Sn 0.44 -1.98 2.52; Zn 0.13 0.80 -3.18; O 2.70 1.73 0.97; In -2.72 -0.70 -1.95; O -1.82 1.01 -2.75", "H's_wavenumbers_cm⁻¹": [3144, 1052, 839], "trapped_electrons'_Kohn–Sham_level_eV": {"r²SCAN": -0.53, "HSE06": -1.13, "DD-PBE0": -1.77, "HISS": -1.74, "HSE06, relaxed": -1.24}, "formation_energy_eV": {"r²SCAN": 1.62, "HSE06": 1.4, "DD-PBE0": 1.1, "HISS": 1.09, "HSE06, relaxed": 1.37}, "of_which_the_images'_correction_in_r²SCAN_eV": 0.05, "to_add_for_a_free_energy_eV": {"for its H, against 0.05 bar of H₂": {"100 °C": 0.43}}, "relaxed_at_+1,_in_r²SCAN_at_the_lower_cutoff": {"over_the_form_given_at_+1_eV": 1.83, "film's_furthest_atom_from_its_first_place_Å": 2.87}}], "level_(+1/−1)_from_the_conduction_edge_eV": {"r²SCAN": 1.51, "HSE06": 1.39, "DD-PBE0": 1.1, "HISS": 1.08, "HSE06, relaxed": 1.35}, "that_level_with_each_form_at_−1_eV": {"searched as H⁻ on metal": {"r²SCAN": 1.51, "HSE06": 1.44, "DD-PBE0": 1.14, "HISS": 1.13, "HSE06, relaxed": 1.39}, "searched as a hydroxyl beside two trapped electrons": {"r²SCAN": 1.56, "HSE06": 1.39, "DD-PBE0": 1.1, "HISS": 1.08, "HSE06, relaxed": 1.35}}, "stable_charge_at_the_conduction_edge,_before_any_hop": {"r²SCAN": "+1", "HSE06": "+1", "DD-PBE0": "+1", "HISS": "+1", "HSE06, relaxed": "+1"}, "those_methods_agree_on_it": true, "notes": ["At charge +1, it settled outside the places or the bonding that were searched, and the values are for where it went.", "In the first form at −1, the film doesn't go back once the defect is undone, but in r²SCAN stays 0.12 eV over where it began.", "In the second form at −1, the film doesn't go back once the defect is undone, but in r²SCAN stays 2.17 eV over where it began."], "note_on_the_runs": "A run of rough relaxations has up to four, with the time of all and the steps of the longest.", "run_times": ["rough r²SCAN relaxations of a search, in our DFT code, 62 runs (150 to 151 atoms): 62 to 2,769 s each on 4 vCPUs (AMD EPYC, Intel Xeon).", "relaxations with a learned potential, and not DFT, 2 runs (151 atoms): 7 to 8 s each on one shared H100.", "r²SCAN relaxation and single point, in our DFT code, 7 runs (150 to 151 atoms): 126 to 661 s each on 8 vCPUs (AMD EPYC, Intel Xeon).", "single points in HSE06, DD-PBE0, HISS, with the search for lower states, in our DFT code, 4 runs (150 to 151 atoms): 42 to 51 s each on one H100.", "HSE06 relaxation and single point, in our DFT code, 4 runs (150 to 151 atoms): 21 to 25 s each on one H100.", "r²SCAN force constants by finite differences, in our DFT code, 3 runs (151 atoms): 244 to 1,083 s each on 8 vCPUs (AMD EPYC, Intel Xeon).", "the molecule H₂ in each method, in our DFT code (2 atoms): 56 s on one H200.", "single points in r²SCAN, HSE06, DD-PBE0, HISS, with the search for lower states, in our DFT code (150 atoms): 110 s on one H100.", "single points in HSE06, with the search for lower states, in our DFT code (150 atoms): 36 s on one H100."]}